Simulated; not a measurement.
{"property": "binding energies and charge levels of a defect pair", "host": "polar orthorhombic HfO₂", "formula": "HfO2", "space_group": "Pca2_1", "defect": "Mg on a site of Hf next to Ti on a site of Hf", "symbol": "Mg_Hf–Ti_Hf", "method": "The defects' values and the gaps are calculated by DFT, and not measured. The main ones are the hybrid HSE06's, with PBE0's and r²SCAN's beside them where those were obtained. The program is the DFT code, a plane-wave PAW code, at 420 eV, with one mean-value k-point in each supercell. In every functional the cell is held at r²SCAN's lattice, and the host's sites and the distances between them are r²SCAN's. At each charge r²SCAN relaxed many starts in the small cell (sites, bonds made or broken, spins and random moves), and the best of those in the main cell. HSE06 then relaxed the best few at the charges that might be stable, with further starts where a carrier might settle on one atom. PBE0, whose gap is wider, relaxed HSE06's lowest states again. Charged cells have Kumagai and Oba's correction (Phys. Rev. B 89, 195205), by our own code, with the static permittivity. Band edges are the perfect crystal's in the same functional, a hybrid's from a coarse mesh plus r²SCAN's change to a fine one, and they aren't shifted to the measured gap. As a check of the size, r²SCAN's lowest structures were relaxed again in the large cell. There is no spin–orbit coupling, dispersion term or vibrational energy. Each run's spin is collinear and fixed. Open shells with no net spin were tried only on dangling bonds in a covalent crystal, or where some moments had turned over by themselves. Holes on separate anions were mostly tried only with parallel spins, so their net spin is undecided.", "known_error": "Against 60 measured levels of pairs, most of them in Si and none a deep one in an oxide, this method's HSE06 missed by 0.09 eV on average and by at most 0.42, so close levels or spins may be in the wrong order, and 14 of the 60 came out metastable or at or beyond a band's edge. Against 18 measured binding energies HSE06 missed by 0.21 eV on average and by at most 0.74, nearly always binding too strongly. Other functionals' values weren't checked against measurements. Levels in wide-gap oxides and nitrides are probably less sure, since they move with the share of exact exchange. The large cell moved about 95% of r²SCAN's levels and bindings by 0.09 eV or less, though it tends to move a layered host's further. Searching 61 defects again, with three times the random moves, found a lower state in HSE06 for 5 of them, by 0.2 to 0.5 eV, and at 7 of 183 stable charges.", "definitions": "The two parts are nearest neighbours of their kinds of site, and an interstitial lies beside its partner or on an atom beside it. A binding energy is the separate parts' energy less the pair's, so it's positive where they attract. At a fixed charge the parts share it in the cheapest way that their counted states allow, which may leave a hole (h⁺) or an electron (e⁻) to the crystal. At a given Fermi level each has its own stable charge, and electrons come and go at that level. A neutral defect is the lowest of its neutral state and its charged ones with their carriers given to the crystal, at the band's edge or self-trapped. Each charge has the lowest sites, shape and spin that were found for it, so a level may join states on unlike sites. Levels are thermodynamic. Stable charges, structures and unlabelled values are HSE06's. A level at or just beyond an edge is of a localised state, and may lie inside the real gap, above all where HSE06's is too narrow. Another functional's values are for the same charges, from its own valence band, and may lie outside its own gap. They're left out where no such state was obtained in it, or its lowest isn't counted. A state isn't counted if a carrier has over 30% of its weight spread on the far half of the atoms, so shallow, hydrogen-like levels are missing, and such a donor or acceptor shows as charged across the gap. Nor is one in which the host breaks down at an extreme charge, by joining its anions with more holes than the parts bring or by further atoms leaving their sites, though most that have a milder charge's shape do count, as do most pairs with v_O at +2. Such states weren't searched in full. A state's energy is its cell's less the perfect cell's, with its electrons exchanged at the valence band's top and no reservoir for its atoms. Its nearest atoms are in Å from its middle. An atom's moment is the spin in its share of the cell, which can be a neighbour's dangling bond's. A small v is a vacancy.", "notes_with_values_in_HSE06_unless_they_name_another_method": ["At charges of +5 and above the search is much less sure in this polar host. In HSE06, like defects in polar HfO₂ and Hf₀.₅Zr₀.₅O₂ differed there by up to 2 eV.", "Some of these results are doubtful; see the notes after them."], "band_gap_eV": {"HSE06": 6.08, "PBE0": 6.85, "r2SCAN": 4.94}, "binding_energies": {"at_fixed_charge": [{"reaction": "Mg_Hf(+1) + Ti_Hf(0) → Mg_Hf–Ti_Hf(+1)", "binding_eV": {"HSE06": 0.92, "r2SCAN": 0.86}}, {"reaction": "Mg_Hf(0) + Ti_Hf(0) → Mg_Hf–Ti_Hf(0)", "binding_eV": {"HSE06": 0.98, "PBE0": 0.98, "r2SCAN": 0.92, "r2SCAN_in_the_large_cell": 0.92}}, {"reaction": "Mg_Hf(-2) + Ti_Hf(0) → Mg_Hf–Ti_Hf(-2)", "binding_eV": {"HSE06": 0.25, "PBE0": 0.25, "r2SCAN": 0.23, "r2SCAN_in_the_large_cell": 0.19}}, {"reaction": "Mg_Hf(-2) + Ti_Hf(-1) → Mg_Hf–Ti_Hf(-3)", "binding_eV": {"HSE06": -0.23, "PBE0": -0.23, "r2SCAN": -0.22, "r2SCAN_in_the_large_cell": -0.24}}, {"reaction": "Mg_Hf(-2) + Ti_Hf(-2) → Mg_Hf–Ti_Hf(-4)", "binding_eV": {"HSE06": -0.58, "PBE0": -0.58, "r2SCAN": -0.56, "r2SCAN_in_the_large_cell": -0.61}}], "by_fermi_level_in_HSE06": [{"fermi_level": "the host's own trapped hole's", "reaction": "Mg_Hf(+1) + Ti_Hf(+2) + 2 e⁻ → Mg_Hf–Ti_Hf(+1)", "doubt": "Undecided, since in HSE06 it would move by -2.1 eV with the rearranged states that aren't counted.", "binding_eV": {"HSE06": 0.6}}, {"fermi_level": "mid-gap", "reaction": "Mg_Hf(-2) + Ti_Hf(0) → Mg_Hf–Ti_Hf(-2)", "binding_eV": {"HSE06": 0.25}}, {"fermi_level": "the conduction band's bottom", "reaction": "Mg_Hf(-2) + Ti_Hf(-2) → Mg_Hf–Ti_Hf(-4)", "binding_eV": {"HSE06": -0.58}}], "between_neutral_defects_in_HSE06": {"binding_eV": {"HSE06": 0.98}, "with_their_carriers_in_the_crystal": []}}, "stable_charges_in_HSE06": [1, 0, -2, -3, -4], "charge_transition_levels": [{"transition": "(+1/0)", "above_valence_band_eV": {"HSE06": 0.71, "r2SCAN": 0.02}, "below_conduction_band_in_HSE06_eV": 5.38}, {"transition": "(0/-2)", "above_valence_band_eV": {"HSE06": 1.5, "PBE0": 1.88, "r2SCAN": 0.63, "r2SCAN_in_the_large_cell": 0.64}, "below_conduction_band_in_HSE06_eV": 4.59}, {"transition": "(-2/-3)", "above_valence_band_eV": {"HSE06": 4.21, "PBE0": 4.59, "r2SCAN": 3.75, "r2SCAN_in_the_large_cell": 3.73}, "below_conduction_band_in_HSE06_eV": 1.88}, {"transition": "(-3/-4)", "above_valence_band_eV": {"HSE06": 5.56, "PBE0": 5.96, "r2SCAN": 4.71, "r2SCAN_in_the_large_cell": 4.74}, "below_conduction_band_in_HSE06_eV": 0.53}], "levels_of_metastable_charges_between": [{"transition": "(0/-1)", "above_valence_band_eV": {"HSE06": 1.91, "r2SCAN": 0.85}, "below_conduction_band_in_HSE06_eV": 4.17}, {"transition": "(-1/-2)", "above_valence_band_eV": {"HSE06": 1.09, "r2SCAN": 0.41}, "below_conduction_band_in_HSE06_eV": 5.0}], "parts_alone": {"Mg_Hf": {"stable_charges_in_HSE06": [1, 0, -2], "charge_transition_levels": [{"transition": "(+1/0)", "above_valence_band_eV": {"HSE06": 0.76, "PBE0": 1.15, "r2SCAN": 0.08, "r2SCAN_in_the_large_cell": 0.05}, "below_conduction_band_in_HSE06_eV": 5.32}, {"transition": "(0/-2)", "above_valence_band_eV": {"HSE06": 1.14, "PBE0": 1.52, "r2SCAN": 0.28, "r2SCAN_in_the_large_cell": 0.28}, "below_conduction_band_in_HSE06_eV": 4.95}], "levels_of_metastable_charges_between": [{"transition": "(0/-1)", "above_valence_band_eV": {"HSE06": 1.17, "PBE0": 1.55, "r2SCAN": 0.16, "r2SCAN_in_the_large_cell": 0.16}, "below_conduction_band_in_HSE06_eV": 4.91}, {"transition": "(-1/-2)", "above_valence_band_eV": {"HSE06": 1.1, "PBE0": 1.49, "r2SCAN": 0.41, "r2SCAN_in_the_large_cell": 0.4}, "below_conduction_band_in_HSE06_eV": 4.98}]}, "Ti_Hf": {"stable_charges_in_HSE06": [2, 1, 0, -1, -2], "charge_transition_levels": [{"transition": "(+2/+1)", "above_valence_band_eV": {"HSE06": 0.42, "PBE0": 0.81}, "below_conduction_band_in_HSE06_eV": 5.66}, {"transition": "(+1/0)", "above_valence_band_eV": {"HSE06": 0.5, "PBE0": 0.88, "r2SCAN": -0.1, "r2SCAN_in_the_large_cell": -0.1}, "below_conduction_band_in_HSE06_eV": 5.59}, {"transition": "(0/-1)", "above_valence_band_eV": {"HSE06": 3.72, "PBE0": 4.11, "r2SCAN": 3.3, "r2SCAN_in_the_large_cell": 3.29}, "below_conduction_band_in_HSE06_eV": 2.36}, {"transition": "(-1/-2)", "above_valence_band_eV": {"HSE06": 5.21, "PBE0": 5.61, "r2SCAN": 4.36, "r2SCAN_in_the_large_cell": 4.37}, "below_conduction_band_in_HSE06_eV": 0.87}]}}, "states": [{"method": "HSE06", "charge": 1, "stable_for_fermi_levels_eV": [0.0, 0.71], "net_spin_μB": 1, "structure": "One O lies between the sites, with 1 O at 1.46 Å, 1 Mg at 1.97 Å and 1 Hf at 2.17 Å. One Mg lies 0.35 Å from a 7-fold site of Hf, with 7 O at 1.97 to 2.40 Å. One Ti lies on a 7-fold site of Hf, with 6 O at 1.83 to 2.23 Å. A 3-fold site of O is empty, 1.01 Å from the O, 2.33 Å from the Mg and 2.32 Å from the Ti. Its largest moments, in μB, are 0.83 on O.", "energy_eV": {"HSE06": 27028.126}, "of_which_Kumagai_Oba_correction_eV": -0.291, "nearest_atoms": ["O 0.99 -0.03 -0.50", "Mg 0.86 1.72 0.39", "Ti -1.87 -1.37 0.47", "O 2.43 0.19 -0.52", "O -2.40 0.19 -0.32", "O -3.10 -2.26 1.60", "O -0.73 -2.30 -0.82", "O -0.51 2.37 1.66", "O -1.14 -0.35 2.01", "O 2.02 2.77 -0.96", "O 2.15 2.75 1.65", "O -0.72 2.41 -0.94", "Hf 0.66 -1.29 -2.25", "O -3.35 -2.32 -0.89", "O -0.56 -2.75 1.62", "O 1.50 0.30 2.22", "O 1.94 -2.38 -0.93", "O 1.51 0.37 -3.04", "O -1.09 -0.29 -2.90"], "next_state_found": {"method": "HSE06", "higher_by_eV": {"HSE06": 1.19}, "net_spin_μB": 3, "structure": "One Mg lies on a 7-fold site of Hf, with 6 O at 2.00 to 2.25 Å. One Ti lies on a 7-fold site of Hf, with 7 O at 1.85 to 2.22 Å. Those two atoms are 4.05 Å apart. Its largest moments, in μB, are 0.89 on O, 0.81 on O, 0.52 on O, 0.49 on O and 0.12 on O."}}, {"method": "HSE06", "charge": 0, "stable_for_fermi_levels_eV": [0.71, 1.5], "net_spin_μB": 0, "structure": "One O lies between the sites, with 1 O at 1.46 Å, 1 Mg at 1.96 Å and 1 Hf at 2.17 Å. One Mg lies 0.31 Å from a 7-fold site of Hf, with 7 O at 1.96 to 2.36 Å. One Ti lies on a 7-fold site of Hf, with 6 O at 1.84 to 2.24 Å. A 3-fold site of O is empty, 1.01 Å from the O, 2.30 Å from the Mg and 2.32 Å from the Ti.", "energy_eV": {"HSE06": 27028.833}, "of_which_Kumagai_Oba_correction_eV": 0, "nearest_atoms": ["O 0.98 -0.02 -0.54", "Mg 0.88 1.65 0.50", "Ti -1.88 -1.34 0.44", "O 2.42 0.20 -0.55", "O -2.42 0.22 -0.37", "O -3.12 -2.24 1.55", "O -1.20 -0.31 1.96", "O -0.75 -2.27 -0.88", "O -0.55 2.43 1.61", "O 2.13 2.83 1.62", "Hf 0.65 -1.27 -2.29", "O 2.00 2.78 -0.98", "O -0.54 -2.66 1.57", "O 1.43 0.42 2.24", "O -3.37 -2.30 -0.94", "O -0.74 2.44 -0.99", "O 1.93 -2.35 -0.98", "O 1.50 0.39 -3.08", "O -1.10 -0.26 -2.94"], "next_state_found": {"method": "HSE06", "higher_by_eV": {"HSE06": 0.31}, "net_spin_μB": 0, "structure": "One O lies between the sites, with 1 O at 1.44 Å, 1 Ti at 2.04 Å and 2 Hf at 2.22 to 2.51 Å. One Mg lies on a 7-fold site of Hf, with 6 O at 2.04 to 2.30 Å. One Ti lies on a 7-fold site of Hf, with 7 O at 1.87 to 2.30 Å. A 3-fold site of O is empty, 1.14 Å from the O, 2.35 Å from the Mg and 2.33 Å from the Ti."}}, {"method": "HSE06", "charge": -1, "stable_for_fermi_levels_eV": null, "net_spin_μB": 1, "structure": "One Mg lies on a 7-fold site of Hf, with 7 O at 2.08 to 2.45 Å. One Ti lies on a 7-fold site of Hf, with 7 O at 1.77 to 2.51 Å. Those two atoms are 3.68 Å apart. Its largest moments, in μB, are 0.84 on O.", "energy_eV": {"HSE06": 27030.743}, "of_which_Kumagai_Oba_correction_eV": 0.421}, {"method": "HSE06", "charge": -2, "stable_for_fermi_levels_eV": [1.5, 4.21], "net_spin_μB": 0, "structure": "One Mg lies on a 7-fold site of Hf, with 7 O at 2.03 to 2.52 Å. One Ti lies on a 7-fold site of Hf, with 7 O at 1.78 to 2.50 Å. Those two atoms are 3.57 Å apart.", "energy_eV": {"HSE06": 27031.832}, "of_which_Kumagai_Oba_correction_eV": 0.984, "nearest_atoms": ["Mg 0.22 -1.25 -1.26", "Ti -0.22 1.25 1.26", "O 0.70 -0.15 0.66", "O -0.67 0.38 2.97", "O -1.89 0.39 0.55", "O -0.73 0.34 -2.11", "O 1.17 2.29 2.38", "O -1.12 2.64 -0.03", "O -1.23 -2.29 -0.10", "O 1.94 -0.30 -2.09", "O 1.43 -2.62 -0.05", "O -1.41 2.71 2.46", "O 1.29 -2.76 -2.64", "O 1.50 2.40 -0.15", "O -1.48 -2.43 -2.70"], "next_state_found": {"method": "HSE06", "higher_by_eV": {"HSE06": 0.04}, "net_spin_μB": 0, "structure": "One Ti lies on a 7-fold site of Hf, with 7 O at 1.77 to 2.50 Å. One Mg lies on a 7-fold site of Hf, with 7 O at 2.04 to 2.52 Å. Those two atoms are 3.67 Å apart."}}, {"method": "HSE06", "charge": -3, "stable_for_fermi_levels_eV": [4.21, 5.56], "net_spin_μB": 1, "structure": "One Mg lies on a 7-fold site of Hf, with 7 O at 2.06 to 2.54 Å. One Ti lies on a 7-fold site of Hf, with 7 O at 1.91 to 2.61 Å. Those two atoms are 3.56 Å apart. Its largest moments, in μB, are 0.90 on Ti.", "energy_eV": {"HSE06": 27036.04}, "of_which_Kumagai_Oba_correction_eV": 1.716, "nearest_atoms": ["Mg 0.24 -1.25 1.24", "Ti -0.24 1.25 -1.24", "O -0.70 0.37 0.40", "O 0.75 -0.29 -2.17", "O 0.75 -0.32 3.07", "O -1.89 0.31 -2.18", "O -1.22 -2.30 2.37", "O 1.98 -0.33 0.41", "O 1.26 2.34 -0.16", "O -1.38 2.76 -0.11", "O -1.18 2.70 -2.65", "O 1.45 -2.72 2.42", "O 1.30 -2.75 -0.17", "O -1.46 -2.42 -0.23", "O 1.53 2.44 -2.74"], "next_state_found": {"method": "HSE06", "higher_by_eV": {"HSE06": 0.05}, "net_spin_μB": 1, "structure": "One Mg lies on a 7-fold site of Hf, with 7 O at 2.04 to 2.53 Å. One Ti lies on a 7-fold site of Hf, with 7 O at 2.03 to 2.49 Å. Those two atoms are 3.58 Å apart. Its largest moments, in μB, are 0.90 on Ti."}}, {"method": "HSE06", "charge": -4, "stable_for_fermi_levels_eV": [5.56, 6.08], "net_spin_μB": 2, "structure": "One Mg lies on a 7-fold site of Hf, with 7 O at 2.05 to 2.57 Å. One Ti lies on a 7-fold site of Hf, with 7 O at 2.14 to 2.38 Å. Those two atoms are 3.87 Å apart. Its largest moments, in μB, are 1.65 on Ti.", "energy_eV": {"HSE06": 27041.599}, "of_which_Kumagai_Oba_correction_eV": 2.591, "nearest_atoms": ["Mg 1.51 0.05 -1.21", "Ti -1.51 -0.05 1.21", "O 0.58 1.65 -2.09", "O 0.13 -1.07 -0.18", "O 2.05 0.98 0.60", "O -0.59 1.73 0.48", "O 3.24 1.00 -2.09", "O -0.01 -1.01 2.46", "O -3.26 1.03 0.38", "O -2.04 0.98 3.11", "O 2.76 -1.40 -0.05", "O -2.65 -1.48 -0.12", "O -2.72 -1.45 2.51", "O 2.58 -1.46 -2.64", "O -0.21 -1.12 -2.72"], "next_state_found": {"method": "HSE06", "higher_by_eV": {"HSE06": 0.12}, "net_spin_μB": 2, "structure": "One Mg lies on a 7-fold site of Hf, with 7 O at 2.00 to 2.56 Å. One Ti lies on a 7-fold site of Hf, with 7 O at 2.13 to 2.48 Å. Those two atoms are 3.65 Å apart. Its largest moments, in μB, are 1.64 on Ti."}}, {"method": "HSE06", "charge": -5, "stable_for_fermi_levels_eV": null, "net_spin_μB": 1, "structure": "One Mg lies on a 7-fold site of Hf, with 6 O at 2.01 to 2.30 Å. One Ti lies 0.41 Å from a 7-fold site of Hf, with 6 O at 2.08 to 2.35 Å. Those two atoms are 4.22 Å apart. Of the host's other atoms, these have drawn together: Hf–O from 3.25 to 2.38 Å. Its largest moments, in μB, are 1.15 on Ti.", "energy_eV": {"HSE06": 27047.944}, "of_which_Kumagai_Oba_correction_eV": 3.411}], "search": {"charges_tried": [-8, -7, -6, -5, -4, -3, -2, -1, 0, 1, 2], "r2SCAN_relaxations_in_the_small_cell": 671, "r2SCAN_relaxations_in_the_main_cell": 102, "HSE06_relaxations": 60}, "host_crystal": {"lattice": "relaxed in r²SCAN", "primitive_cell_Å": ["0.0000 5.0304 0.0000", "0.0000 0.0000 5.0591", "5.2463 0.0000 0.0000"], "atoms_Å": ["Hf 0.1704 1.1720 0.0018", "Hf 5.0759 3.8585 2.5313", "Hf 2.4527 1.1720 2.5313", "Hf 2.7936 3.8585 0.0018", "O 0.6975 2.1630 1.8247", "O 4.5489 2.8675 4.3542", "O 1.9257 2.1630 4.3542", "O 3.3206 2.8675 1.8247", "O 1.2181 4.8348 3.7957", "O 4.0283 0.1956 1.2662", "O 1.4051 4.8348 1.2662", "O 3.8412 0.1956 3.7957"], "static_permittivity_in_r2SCAN_xx_yy_zz": [19.2, 23.7, 22.0], "supercells": {"small": {"atoms": 96, "nearest_image_Å": 10.5}, "main": {"atoms": 144, "nearest_image_Å": 12.4, "matrix": [[-2, 1, -1], [1, -2, -1], [-1, -2, 1]], "k_point": [0.188, 0.187, -0.25]}, "large": {"atoms": 312, "nearest_image_Å": 16}}}, "notes_on_the_results": {"notes_with_values_in_HSE06_unless_they_name_another_method": ["In HSE06 this host's cell holds several electrons about 0.5 eV under the conduction band even around isovalent Zr, so a level within 0.7 eV of that band may be partly the host's own.", "Mg_Hf–Ti_Hf(+1) has more of the host's atoms off their sites than at -2, so its further carriers may be held by the rearranged host as much as by the defect.", "Mg_Hf–Ti_Hf(+1) wasn't searched in full, and its shape wasn't carried to further charges.", "Mg_Hf–Ti_Hf(0) has more of the host's atoms off their sites than at -2, so its further carriers may be held by the rearranged host as much as by the defect.", "Mg_Hf–Ti_Hf(-4) has a charge correction of 2.6 eV, so its energy is less sure.", "As the cell gives it, Mg_Hf–Ti_Hf would also take the charge -8 within 0.7 eV of the conduction band. That isn't counted, as those electrons may be the host's own, and so may those of any level as near to that band.", "Mg_Hf(+1) has more bonds between the host's anions than at -2, so its further holes may be held by the rearranged host as much as by the defect.", "Mg_Hf(0) has more of the host's atoms off their sites than at -2, so its further carriers may be held by the rearranged host as much as by the defect.", "As the cell gives it, Mg_Hf would also take the charge -4 and -6 within 0.7 eV of the conduction band. That isn't counted, as those electrons may be the host's own, and so may those of any level as near to that band.", "Mg_Hf(+1) has a state in which atoms of the host have joined or left their sites to take the further holes, which isn't counted. It would lie under the less positive charges for a Fermi level below 0.99 eV. The state that is given lies 0.23 eV above it.", "Mg_Hf(+2) has a state in which atoms of the host have joined or left their sites to take the further holes, which isn't counted. It would lie under the less positive charges for a Fermi level below 1.16 eV.", "As the cell gives it, Ti_Hf would also take the charge -5 and -7 within 0.7 eV of the conduction band. That isn't counted, as those electrons may be the host's own, and so may those of any level as near to that band.", "Ti_Hf(+2) has a state in which atoms of the host have joined or left their sites to take the further holes, which isn't counted. It would lie under the less positive charges for a Fermi level below 0.74 eV. The state that is given lies 0.55 eV above it.", "Ti_Hf(+3) has a state in which atoms of the host have joined or left their sites to take the further holes, which isn't counted. It would lie under the less positive charges for a Fermi level below 0.68 eV.", "In HSE06 the host traps a hole by itself, 0.30 eV from the band's edge, so a further one that a defect holds no more than 0.05 eV deeper isn't counted."]}, "run_times": ["search of many r²SCAN relaxations, four at a time, in the small cell, 14 runs (96 atoms): 1,475 to 6,895 s each on 16 vCPUs (AMD EPYC).", "r²SCAN relaxation, in the main cell, 103 runs: 77 to 694 s each on 8 vCPUs (AMD EPYC, Intel Xeon).", "HSE06 band edges, in the primitive cell (12 atoms): 27 s on 32 vCPUs (AMD EPYC).", "r²SCAN band edges, in the primitive cell, 2 runs (12 atoms): 8 to 29 s each on 32 vCPUs (AMD EPYC).", "HSE06 relaxation, in the main cell, 61 runs: 7 to 46 s each on one H100.", "r²SCAN relaxation, in the large cell, 6 runs: 5 to 27 s each on one H100.", "PBE0 relaxation, in the main cell, 7 runs: 6 to 16 s each on one H100.", "PBE0 band edges, in the primitive cell (12 atoms): 25 s on 32 vCPUs (AMD EPYC)."]}